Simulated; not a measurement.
{"formula": "Ba3CoSb2O9", "space_group": "P-3m1", "property": "relaxed structure and formation energy", "method": {"name": "r²SCAN+U (U = 2.3 eV on Co)", "program": "dft", "known_error": "On oxides and halides with a U in our tests, it missed measured formation enthalpies by 0.03 eV per atom and volumes by 1% on average. Its competing phases and elements may have used any of our builds. Put on one zero, their energies agreed within 0.13 meV per atom in nine of ten, but about one magnetic run in fifty ended in another state."}, "notes": ["A learned potential took the relaxation's first steps, and DFT finished it. No distortion of lower symmetry was looked for, except any that an order of spins or orbitals brings, so the crystal may be unstable against one.", "The values with spin–orbit coupling rest on a further run, with no atom moved and the spins started along c. All the others leave it out.", "The hull is built from a list of measured and predicted phases of these elements, in the same method. Most of those were relaxed by a learned potential and then loosely by DFT, which in a few left the potential's cell as it was.", "The energies of the metals with a U, and of O₂, F₂ and Cl₂, each have a shift that is fitted to measured formation enthalpies.", "A label such as Ba1 counts that element's sites, in the structure's order.", "The formation energy is relative to bcc Ba, Co's fitted energy, rhombohedral Sb and O₂'s fitted energy.", "Its gap is called direct or indirect in the zone of the magnetic cell, which is twice as large as the crystal's primitive cell and folds its bands.", "In our tests on oxides, the gap in r²SCAN with a U missed measured ones by 0.5 eV on average, and was about as often too wide as too narrow.", "r²SCAN+U can choose the wrong magnetic order, or give one to a crystal that really has none."], "caution": "Some of these results are doubtful; see the notes after them.", "structure": {"cell": {"a": 5.777, "c": 7.121}, "sites": [["Ba", "1a", 0, 0, 0], ["Ba", "2d", "1/3", "2/3", 0.3447], ["Co", "1b", 0, 0, 0.5], ["Sb", "2d", "1/3", "2/3", 0.8283], ["O", "3e", 0.5, 0, 0], ["O", "6i", 0.1708, 0.8292, 0.6779]], "relaxed_in": "r²SCAN+U (U = 2.3 eV on Co)", "before_relaxation": {"source": "a calculated one from the Alexandria database", "space_group": "P-3m1", "cell": {"a": 5.85, "c": 7.204}, "sites": [["Ba", "1a", 0, 0, 0], ["Ba", "2d", "1/3", "2/3", 0.3434], ["Co", "1b", 0, 0, 0.5], ["Sb", "2d", "1/3", "2/3", 0.827], ["O", "3e", 0.5, 0, 0], ["O", "6i", 0.1703, 0.8297, 0.6766]]}}, "values": {"formation_energy_eV_per_atom": -2.357, "energy_above_hull_meV_per_atom": 0, "band_gap_eV": 0.8, "gap_is_direct": false, "least_direct_gap_eV": 0.85, "density_g_per_cm3": 6.93, "volume_Å3_per_atom": 13.72, "magnetic_order": "antiferromagnetic", "kind_of_order_is_decided_in_this_method": true, "net_moment_μB_per_formula_unit": 0.0, "formation_energy_with_spin_orbit_eV_per_atom": -2.351, "band_gap_with_spin_orbit_eV": 0.8, "dimensions_of_bonding": 3, "is_polar": false, "nearest_neighbours_Å": {"Sb–O": 1.95, "Co–O": 2.13, "Ba–O": 2.86}, "neighbours": {"Ba1": "12 O (6 at 2.86 and 6 at 2.89 Å) [BaO₁₂ cuboctahedron]", "Ba2": "12 O (3 at 2.88, 6 at 2.89 and 3 at 2.97 Å) [BaO₁₂ cuboctahedron]", "Co": "6 O at 2.13 Å [CoO₆ octahedron]", "Sb": "6 O (3 at 1.95 and 3 at 2.07 Å) [SbO₆ octahedron]", "O1": "2 Sb at 2.07 Å (180° apart) and 4 Ba (2 at 2.89 and 2 at 2.97 Å)", "O2": "1 Sb at 1.95 Å, 1 Co at 2.13 Å (Sb–O–Co 177°) and 4 Ba (1 at 2.86, 1 at 2.88 and 2 at 2.89 Å)"}, "shortest_distances_of_other_pairs_Å": {"Ba–Sb": 3.44, "Ba–Co": 3.51}, "lowest_mixture_of_other_formulas": [{"formula": "Ba4Sb2O9", "space_group": "P6_3/m", "share_of_atoms": 0.667, "formation_energy_eV_per_atom": -2.574, "structure_is_by_analogy": true}, {"formula": "BaSb2O6", "space_group": "P-31m", "share_of_atoms": 0.2, "formation_energy_eV_per_atom": -2.174, "structure_is_from": "the Materials Project"}, {"formula": "CoO", "space_group": "P6_3mc", "share_of_atoms": 0.133, "formation_energy_eV_per_atom": -1.233, "structure_is_from": "the Materials Project"}], "energy_above_that_mixture_meV_per_atom": -42}, "measured": ["Measured on Ba3CoSb2O9 (P63/mmc): saturation moment per atom 0.1287 μB (single crystal, in a saturating field, in the basal plane, 1.3 K, pulsed-field magnetization above the 31.9 T saturation field).", "Measured on Ba3CoSb2O9 (P63/mmc): saturation moment per atom 0.1293 μB (single crystal, in a saturating field, along c, 1.3 K, pulsed-field magnetization above the 32.8 T saturation field).", "Measured on Ba3CoSb2O9 (P63/mmc): volume 14.29 Å³/atom (diffraction)."], "notes_on_the_results": {"notes": ["Through its 12 O, Ba1 shares faces with 6 Ba, 2 Co and 6 Sb, and corners with 12 Ba. Through its 12 O, Ba2 shares faces with 6 Ba, 3 Co and 5 Sb, and corners with 12 Ba. Through its 6 O, Co shares faces with 8 Ba, and corners with 6 Sb. Through its 6 O, Sb shares faces with 8 Ba, and corners with 3 Co and 3 Sb (Sb–O–Sb 180°).", "The CoO in the mixture lies 4 meV per atom below its usual form, which is in space group Fm-3m (COD 1533087).", "Another structure of this formula, a measured one (COD 1532596) in space group P6_3/mmc, lies 3 meV per atom below the crystal, which counts as a tie, and its volume is about 5% larger.", "Occupations of the d shells' natural orbitals, out of 1 for each spin, with U = 2.3 eV on Co: Co, majority 1.00 × 3, 0.99 × 2 and minority 0.99 × 2, 0.10 × 2, 0.05.", "The electrons with a U may settle in several states, and this is the lowest that a search found in this cell."]}, "run_times": {"relaxation_and_ground_state": ["The learned potential PET-OMat, first guess at the structure, which DFT may not use (15 atoms): 7 s on 4 vCPUs (AMD EPYC).", "r²SCAN+U single point, 2 runs (15 atoms, 4×4×4 k-mesh, spin-polarised): 14 to 16 s each on 4 vCPUs (AMD EPYC).", "r²SCAN+U search for the lowest filling of the orbitals, 2 runs (spin-polarised, light settings): 26 s (30 atoms, 9 k-points) and 31 s (15 atoms, 18 k-points) on 4 vCPUs (AMD EPYC).", "r²SCAN+U relaxation (15 atoms, 100 k-points, spin-polarised, 5 steps): 14 s on 16 vCPUs (AMD EPYC).", "r²SCAN+U single point, 6 runs (spin-polarised): from 11 s (30 atoms, 50 k-points, light settings) to 52 s (30 atoms, 144 k-points) on 16 vCPUs (AMD EPYC), summing to 2.0 min.", "r²SCAN+U single point, 6 runs: from 9 s (15 atoms, 100 k-points, light settings) to 22 s (30 atoms, 16 k-points, spin-polarised, light settings) on 4 vCPUs (AMD EPYC), summing to 98 s.", "r²SCAN+U single point with band energies, 3 runs (30 atoms, spin-polarised): from 24 s (36 k-points, bands at 11 k-points) to 77 s (144 k-points, bands at 102 k-points) on 16 vCPUs (AMD EPYC), summing to 2.6 min.", "r²SCAN+U+SOC single point with band energies (30 atoms, 36 k-points, bands at 11 k-points): 64 s on 16 vCPUs (AMD EPYC).", "Together these used 1.8 vCPU-hours."]}}